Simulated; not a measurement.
{"step": "MoO(NH2)(OH)* → MoO(NH)(OH)* + H*", "face": "β-Mo₂N(001)", "about": "Part of a network of reactions for the thermal atomic layer deposition of Mo2N on itself. The slab was cut from the crystal at rev-vdW-DF2's lattice (a = 4.244, c = 7.987 Å), and is 10.3 Å thick, with its lowest 67% of atoms held and Mo and N outermost. In rev-vdW-DF2 it had the lowest surface energy of 12 endings with the film's own formula, of 8 low-index faces that aren't polar, each in its smallest cell. In rev-vdW-DF2's tests of this slab with Cl, CO and an adatom, a finer k-mesh than the energies' moved an energy of adsorption by up to 0.03 eV (1.3%), a wider cell (where the site was the same) by 0.01 eV (0.4%), and more held layers by 0.01 eV (0.6%), where the percentages are of those energies' mean size. In rev-vdW-DF2 3.5% of the bulk crystal's phonon modes are imaginary, down to 125i cm⁻¹, so it may distort, though this slab didn't. By that functional's static energies this ending would take up more N wherever the film is stable, so a lone fragment here binds to a face that would probably be partly covered. Vibrations are taken on a rigid slab, so by the reduced mass the stretch of a bond to one of its N, other than H's, can be a quarter or more too low. The film is taken to be this form of the crystal, though it may grow in another, or be amorphous.", "method": "Plane-wave PAW DFT in our DFT code. rev-vdW-DF2 made the structures and vibrations, from starts that learned potentials proposed, and r²SCAN+rVV10, optB88-vdW and RPBE are single points on those structures. optB88-vdW is close kin to rev-vdW-DF2, so their agreement shows little, and RPBE has no dispersion, so it binds large fragments too weakly. A star marks what is adsorbed. Each fragment is alone in its cell on a clean face, where a film that grows is crowded and rough. Energies are electronic, with no zero-point energy unless they say so. The slab is Mo72N36, with its lowest 72 atoms held, in a cell of 1.08 nm² by 25 Å, with a dipole correction. Its k-mesh is 2×2 shifted for structures and 3×3 shifted for energies, which are extrapolated from a Gaussian smearing of 0.2 eV. Each energy had a search for lower electronic states. rev-vdW-DF2's also tested for a magnet, and the other methods have spin only where it found one. Wavenumbers are with the slab held still, so by the reduced mass the stretch of a bond to one of its atoms is too low, by up to about half where that atom is much the lighter. Reactants and products are each at their lowest found, and apart, from runs that aren't among those timed here. Atoms count as bonded within 1.22 times the sum of their covalent radii plus 0.1 Å, and hollows of different stacking aren't told apart.", "search": "The learned potential PET-MAD began 18 scans and 40 guesses with the bonds half made, and refined the lowest, which it also tried at 24 other places. Another learned potential climbed from 32 copies of the lowest tops. DFT tried 3 of the lowest paths, and a lower one may exist. Moves between sites and conformers are taken to be faster than the step. One calculator jumped between all these structures, which is the likely cause of any warning on its trajectory's energy.", "known_errors": ["Against 15 barriers of small molecules on Ru, Rh, Ir and NiAl, derived from measurements (three are those of functionals that match molecular beams, one of them RPBE), the mean absolute error was 0.41 eV (46% of the mean size) in rev-vdW-DF2, 0.50 (55%) in r²SCAN+rVV10, 0.35 (39%) in optB88-vdW and 0.16 (18%) in RPBE. On average rev-vdW-DF2 put the 7 from the gas 0.56 eV (77%) too low, the 5 splittings on the surface 0.29 eV (31%) too low and the 3 recombinations 0.28 eV (22%) too high. In rev-vdW-DF2, 29 differences between them of over 0.2 eV (0.87 on average) were 58% off, and 86% had the right sign. So rev-vdW-DF2 missed our pass mark (0.2 eV and 25%, with differences under 50% off and 85% right in sign). RPBE met it. Trends between faces are barely tested. No measured case had a halogen, a precursor or a large ligand, or was on Mo or a silicide.", "In all 26 whole reactions that were checked against tabulated enthalpies (of metal halides, carbonyls and RuO₄), all four methods put the way from the gaseous precursor to the film too far uphill, by a mean 1.6 to 1.9 eV a molecule (47% to 57% of the mean size). Their spread doesn't show this error, and how it's shared among the steps is unknown.", "A random 162 steps were searched again on PET-MAD alone, about three times as hard and from another seed. In rev-vdW-DF2 its top was over 0.1 eV lower (about 14% of a typical barrier) in 24, and that much higher in 11. Only 10 of the lower ones were converged saddles that lead to the products, and those were at most 0.5 eV lower.", "As a test of the program alone, VASP made r²SCAN+rVV10 single points on the same structures for 1099 steps of smaller fragments without spin. Its barriers differed from our DFT code's by a mean 0.004 eV (0.6% of their mean size), and by at most 0.03."], "outcome": "The top is a saddle that was converged on DFT's forces, with a negative curvature along its mode. DFT relaxations from its two sides gave the structures before and after it. Those could stop at 0.05 eV/Å, so either may be a shelf and no true minimum.", "top_above_the_reactants_eV": {"r²SCAN+rVV10": 1.58, "optB88-vdW": 1.44, "RPBE": 1.4}, "reaction_energy_eV": {"rev-vdW-DF2": 0.09, "r²SCAN+rVV10": 0.19, "optB88-vdW": 0.11, "RPBE": 0.11, "range": "0.10 eV, 80% of their mean size (0.10 eV without RPBE)", "signs": "agree"}, "rates": {"about": "By transition-state theory, at kT/h over the highest in free energy of the top and the two sides, with no tunnelling, diffusion or count of equivalent paths. Where two fragments meet, a constant is per site, and is to be multiplied by both coverages. The adsorbate's atoms vibrate harmonically on a rigid slab, with imaginary modes and those under 50 cm⁻¹ raised to that, which understates the entropy of what is loosely bound.", "°C": [200, 300, 400], "forward": {"rev-vdW-DF2_zero_point_change_to_the_top_eV": -0.2, "rev-vdW-DF2_prefactor_over_the_top_at_300_°C_per_s": "1.7e+13", "log10_rate_constant_per_s": {"rev-vdW-DF2": [0.2, 2.6, 4.2], "r²SCAN+rVV10": [-1.5, 1.1, 3.0], "optB88-vdW": [0.0, 2.4, 4.1], "RPBE": [0.4, 2.7, 4.4], "range": [1.9, 1.6, 1.4], "range_without_RPBE": [1.7, 1.5, 1.2]}}, "backward": {"rev-vdW-DF2_zero_point_change_to_the_top_eV": 0.01, "rev-vdW-DF2_prefactor_over_the_top_at_300_°C_per_s": "7.5e+12", "log10_rate_constant_per_s": {"rev-vdW-DF2": [-1.5, 1.1, 2.8], "r²SCAN+rVV10": [-2.1, 0.5, 2.4], "optB88-vdW": [-1.5, 1.0, 2.8], "RPBE": [-1.0, 1.5, 3.2], "range": [1.1, 1.0, 0.8], "range_without_RPBE": [0.6, 0.6, 0.4]}}}, "in_rev-vdW-DF2": {"apart": {"MoO(NH2)(OH)*": "Mo to 4 Mo; N to 1 Mo; O to 1 Mo (×2)", "MoO(NH)(OH)*": "Mo to 4 Mo; N to 1 Mo; O to 1 Mo (×2)", "H*": "H to 4 Mo"}, "along_the_path": {"before": {"eV_against_the_top_on_the_structures_mesh": -1.1, "parting_N2–H3_Å": 1.03, "bonded": "Mo to 4 Mo; N to 1 Mo; O to 1 Mo (×2)"}, "top": {"eV_against_the_top_on_the_structures_mesh": 0.0, "bonded": "Mo to 4 Mo; N to 1 Mo; H to 1 Mo; O to 1 Mo (×2)"}, "after": {"eV_against_the_top_on_the_structures_mesh": -1.2, "parting_N2–H3_Å": 2.93, "bonded": "Mo to 4 Mo; N to 1 Mo; H to 4 Mo; O to 1 Mo (×2)"}}, "at_the_top": {"bonds_to_the_slab_Å": {"Mo1–Mo(s)": [2.65, 2.78, 2.94, 3.01], "N2–Mo(s)": [2.13], "H3–Mo(s)": [1.89], "O5–Mo(s)": [2.16], "O7–Mo(s)": [2.03]}, "own_bonds_Å": {"Mo1–N2": 1.95, "N2–H4": 1.02, "Mo1–O5": 2.04, "O5–H6": 0.98, "Mo1–O7": 1.82}, "bader_charge_e": -1.0, "bader_charges_e": {"Mo1": 1.31, "N2": -1.14, "H3": -0.01, "H4": 0.37, "O5": -1.15, "H6": 0.56, "O7": -0.94}, "work_function_eV": {"clean": 4.15, "with_it": 3.92}, "d_band_centre_of_the_bonded_atoms_when_clean_eV": -0.3, "largest_move_of_a_slab_atom_Å": 0.2, "wavenumbers_cm-1": "1304i 105 115 170 186 204 275 338 377 419 450 466 554 621 658 704 744 999 1377 3412 3611", "structure_Å": "Mo1 0.00 0.00 1.70; N2 -1.57 -1.13 1.92; H3 -1.92 -2.34 1.27; H4 -2.38 -1.09 2.55; O5 1.14 1.68 1.92; H6 1.96 1.56 2.44; O7 1.35 -1.22 1.82; Mo(s) 1.38 1.74 -0.22; Mo(s) -1.61 -1.21 -0.21; Mo(s) 1.43 -1.16 -0.20; Mo(s) -1.53 1.71 -0.25"}}, "doubts": ["Some of these results are doubtful; see the notes after them."], "notes_on_the_results": {"doubts": ["The top had the program's warning on its electronic state: density in vacuum."]}, "run_times": ["a search for a fragment's poses with the learned potential PET-MAD (115 atoms): 1,045 s on 16 vCPUs (AMD EPYC).", "a search for a step's saddles with the learned potential PET-MAD (115 atoms): 1,248 s on 16 vCPUs (AMD EPYC).", "rev-vdW-DF2 search for a saddle and its ends in our DFT code, with the learned potential PET-MAD choosing the steps (115 atoms): 3,665 s on 16 vCPUs (AMD EPYC).", "rev-vdW-DF2 relaxation of a slab in our DFT code (108 atoms): 56 s on 16 vCPUs (AMD EPYC).", "rev-vdW-DF2 single point on a slab in our DFT code, with a search for lower electronic states, 3 runs (108 to 115 atoms): 35 to 1,108 s each on 16 vCPUs (AMD EPYC, Intel Xeon).", "r²SCAN+rVV10 single point on a slab in our DFT code, with a search for lower electronic states, 2 runs (108 to 115 atoms): 332 s each on 16 vCPUs (Intel Xeon).", "optB88-vdW single point on a slab in our DFT code, with a search for lower electronic states, 2 runs (108 to 115 atoms): 59 to 247 s each on 16 vCPUs (AMD EPYC, Intel Xeon).", "RPBE single point on a slab in our DFT code, with a search for lower electronic states, 2 runs (108 to 115 atoms): 121 to 180 s each on 16 vCPUs (Intel Xeon).", "searches for saddles and their ends with a learned potential, and not DFT (115 atoms): 14 s on one shared H100.", "rev-vdW-DF2 force constants of an adsorbate by finite differences in our DFT code, 2 runs (115 atoms): 306 to 554 s each on 16 vCPUs (AMD EPYC)."]}